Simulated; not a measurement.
{"formula": "Cs7NaSi8", "space_group": "Pa-3", "property": "band gap", "method": {"name": "HSE06, without phonons or spin–orbit coupling, but for the values that name the coupling", "program": "dft", "known_error": "In our tests on 150 semiconductors to which it gave 1 to 4 eV, HSE06 missed the measured gap by 0.3 eV on average, and was up to about 1 eV too narrow in ionic ones."}, "values": {"band_gap_eV": 2.15, "gap_type": "indirect", "valence_top_at": "Γ", "conduction_bottom_at": "R", "least_direct_gap_eV": 2.24, "least_direct_gap_at": "R", "band_gap_with_spin_orbit_eV": 2.14}, "structure": {"cell": {"a": 13.559}, "sites": [["Cs", "4a", 0, 0, 0], ["Cs", "24d", 0.0435, 0.2262, 0.3119], ["Na", "4b", 0.5, 0.5, 0.5], ["Si", "8c", 0.3066, 0.3066, 0.3066], ["Si", "24d", 0.0619, 0.6962, 0.9238]], "relaxed_in": "r²SCAN", "starting_structure": "a calculated one from the Materials Project"}, "ground_state": {"method": "r²SCAN", "program": "dft", "energy_above_hull_meV_per_atom": 0, "band_gap_eV": 1.9, "magnetic_order": "none"}, "notes_on_the_results": {"notes": ["The gap with spin–orbit coupling is HSE06's, less the 0.01 eV that the coupling takes from the gap in r²SCAN on this structure."]}, "run_times": {"this_property": ["HSE06 single point with band energies (64 atoms, 4 k-points, bands at 1 k-point): 35 s on 32 vCPUs (AMD EPYC).", "r²SCAN+SOC single point with band energies (64 atoms, 4 k-points, with a search for the band edges over many further k-points): 1.7 min on 16 vCPUs (AMD EPYC).", "Together these used 46 vCPU-minutes.", "Of these, the runs added for a study of the band edges with spin–orbit coupling (methods run: r²SCAN+SOC) used 27 vCPU-minutes.", "A calculation may also rest on runs that weren't added for it."]}}